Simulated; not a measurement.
{"formula": "BaWO4", "space_group": "P2_1/c", "property": "orbital make-up of the electronic states", "method": {"name": "r²SCAN, with Löwdin's projections of the states", "program": "our DFT code", "known_error": "In our tests on 61 crystals, our DFT code and VASP agreed within 0.05 eV on a centre and 1 point on a share nine times in ten, but another choice of orbitals often changes a share by 10 to 60% of itself, and typically moves a centre by 0.1 eV, or by 0.3 for an early metal's d and 0.7 for a metal's p."}, "notes": ["Our DFT code projects the states on free atoms' orbitals, made orthogonal by Löwdin's method, and our own script averages over energy, so counts and shares are approximate.", "A shell's centre is the mean energy of the middle 80% of its filled states, over all its element's atoms, and its marks are the means around their 10% and 90% points. Its count includes its share of the bonds, so a formally empty shell has one too.", "What a shell has below the lowest energy that is counted, as in the 2s bands of N, O and F, is left out, so its count can be short.", "Energies are from the valence-band top, and states are counted down to −12 eV, or −17 for Ba 5p. A shell may have gaps between its marks, so its centre is a mean and needn't be a level. Weight in a distant band can pull a mark far out, and the centre too.", "The shares of the highest filled and the lowest empty state are means over any states that are degenerate with them. Those within 0.3 eV can differ, since a flatter band nearby can outweigh that state.", "The rest of the states lies in shells that aren't named, such as most elements' outer s, or in no orbital, as between the atoms. Most metals' empty p shells aren't projected on, so their neighbours' counts and shares take in part of that weight.", "The empty d shell of Ba is projected on for the shares, and not for the counts.", "The d shell of Ba is wide enough to take in part of the neighbours' states, so its weight in the filled states can be too high.", "These states are calculated without spin–orbit coupling, which would split Ba 5p and W 5d.", "The remaining notes are on the crystal's structure and ground state.", "A real form can lie above another if it is made at high pressure or temperature. DFT can also misrank two forms, as r²SCAN puts rutile above anatase, and hcp Co above bcc.", "In a wide-gap oxide of Ti, V, Nb, Ta, Mo or W, the gap in r²SCAN is typically 0 to 15% below the measured edge of absorption, by our tests."], "structure": {"cell": {"a": 7.513, "b": 7.168, "c": 14.758, "beta": 116.23}, "sites": [["Ba", "4e", -0.0002, 0.1539, 0.1574], ["Ba", "4e", 0.4969, 0.5633, 0.8536], ["W", "4e", 0.0112, 0.1563, 0.4186], ["W", "4e", 0.4269, 0.5546, 0.5838], ["O", "4e", 0.1237, 0.0736, 0.5746], ["O", "4e", 0.1437, 0.7515, 0.7056], ["O", "4e", 0.1606, 0.1358, 0.974], ["O", "4e", 0.1779, 0.0232, 0.3875], ["O", "4e", 0.2235, 0.7264, 0.5465], ["O", "4e", 0.3797, 0.0856, 0.1718], ["O", "4e", 0.374, 0.1885, 0.83], ["O", "4e", 0.4223, 0.635, 0.4464]], "relaxed_in": "r²SCAN", "starting_structure": "a calculated one from the Materials Project"}, "values": {"filled_shells": {"Ba 5p": {"electrons_per_atom": 5.9, "centre_eV": -10.09, "lower_mark_eV": -10.3, "upper_mark_eV": -8.8}, "W 5d": {"electrons_per_atom": 3.1, "centre_eV": -3.76, "lower_mark_eV": -4.9, "upper_mark_eV": -2.4}, "O 2p": {"electrons_per_atom": 4.9, "centre_eV": -2.02, "lower_mark_eV": -4.4, "upper_mark_eV": -0.3}}, "shares_within_0.3_eV_of_the_valence_band_top_percent": {"O 2p": 95, "Ba 5d": 2, "W 5d": 1, "the rest": 2}, "shares_within_0.3_eV_of_the_conduction_band_bottom_percent": {"W 5d": 65, "O 2p": 27, "Ba 5d": 4, "the rest": 4}, "shares_of_the_highest_filled_state_percent": {"O 2p": 97, "the rest": 2}, "shares_of_the_lowest_empty_state_percent": {"W 5d": 65, "O 2p": 27, "Ba 5d": 3, "the rest": 5}}, "ground_state": {"method": "r²SCAN", "program": "our DFT code", "energy_above_hull_meV_per_atom": 35, "magnetic_order": "none"}, "notes_on_the_results": {"notes": ["The highest energy at which Ba 5p holds most of the states is −9.77 eV, and the next band begins 4.65 eV above that.", "The remaining notes are on the crystal's structure and ground state.", "The crystal lies 35 meV per atom above another structure of this formula, one from the Materials Project in space group I4_1/a."]}, "run_times": {"this_property": ["Our DFT code, r²SCAN single point with density of states, 2 runs (48 atoms, 48 k-points, 320-point k-mesh for the density of states): 3.3 to 3.6 min each on 16 vCPUs (AMD EPYC).", "Of these, the runs added for the analysis of the shells (methods run: r²SCAN) used 53 vCPU-minutes.", "Of these, the runs added for the analysis of the band edges (methods run: r²SCAN) used 57 vCPU-minutes.", "A calculation may also rest on runs that weren't added for it."]}}